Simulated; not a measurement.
{"formula": "PuRuSb", "space_group": "P-62m", "property": "relaxed structure and formation energy", "method": {"name": "r²SCAN", "program": "dft", "known_error": "On compounds of Pa to Cm in our tests, with or without rVV10, it missed over 50 measured formation enthalpies by 0.07 to 0.08 eV per atom and 147 volumes by 2.2% on average."}, "notes": ["A learned potential took the relaxation's first steps, and DFT finished it. No distortion of lower symmetry was looked for, except any that an order of spins or orbitals brings, so the crystal may be unstable against one.", "The values with spin–orbit coupling rest on a further run, with no atom moved and the spins started along c. All the others leave it out. With Pa to Cm we haven't tested the coupling's effect on the formation energy against measurement, and it can differ much between functionals and between programs.", "The hull is built from a list of measured and predicted phases of these elements, in the same method. Most of those were relaxed by a learned potential and then loosely by DFT, which in a few left the potential's cell as it was.", "In our tests the cohesive energies of 22 transition metals missed by 0.4 eV per atom on average, and a compound carries its elements' errors in proportion.", "In our tests the cohesive energies of Th to Cm missed by up to 1 eV per atom.", "The density takes Pu's mass number as 244.", "The states at the Fermi level are averaged over about 0.1 eV.", "A label such as Ru1 counts that element's sites, in the structure's order.", "Our list of phases has no other structure of this formula, so none was compared.", "A partly filled 5f shell has several states in r²SCAN, and a calculation can end in one that is up to 0.1 eV per atom above the lowest, with another gap and another ranking of the magnetic orders. In our tests, r²SCAN's volumes for metals with moments on plutonium ran from 6% too small to 10% too large.", "The moments on plutonium are the spins alone, without the orbital moment, which opposes the spin and is usually as large or larger. The real moments on plutonium, and their order, may be quite different, and in many such metals they vanish. With five 5f electrons plutonium's real moment is about 1 μB at most, and with six it is zero, so a larger spin here doesn't mean a larger real moment.", "Plutonium has no stable isotope, so this crystal is radioactive.", "DFT can miss strong correlation in the 5f bands of plutonium, so the real states at the Fermi level may be quite different.", "The magnetic orders were compared without spin–orbit coupling, which is strong on Ru, and can change which is lowest.", "r²SCAN can give a metal moments that are too large, or that the real one lacks, and can choose the wrong order."], "caution": "Some of these results are doubtful; see the notes after them.", "structure": {"cell": {"a": 7.454, "c": 3.963}, "sites": [["Pu", "3f", 0.4071, 0, 0], ["Ru", "1a", 0, 0, 0], ["Ru", "2d", "1/3", "2/3", 0.5], ["Sb", "3g", 0.7411, 0, 0.5]], "relaxed_in": "r²SCAN", "before_relaxation": {"source": "a guess, made by putting other elements into another crystal's structure, and relaxing or resizing it with learned potentials", "space_group": "P-62m", "cell": {"a": 7.448, "c": 3.947}, "sites": [["Pu", "3f", 0.4197, 0, 0], ["Ru", "1a", 0, 0, 0], ["Ru", "2d", "1/3", "2/3", 0.5], ["Sb", "3g", 0.7455, 0, 0.5]]}}, "values": {"formation_energy_eV_per_atom": -0.598, "energy_above_hull_meV_per_atom": 86, "cohesive_energy_eV_per_atom": 4.62, "band_gap_eV": 0.0, "states_at_fermi_level_per_eV_per_atom": 0.83, "unenhanced_sommerfeld_coefficient_mJ_per_K2_per_mol_of_atoms": 1.95, "density_g_per_cm3": 12.2, "volume_Å3_per_atom": 21.19, "magnetic_order": "ferrimagnetic", "kind_of_order_is_decided_in_this_method": true, "net_moment_μB_per_formula_unit": 4.56, "formation_energy_with_spin_orbit_eV_per_atom": -0.615, "band_gap_with_spin_orbit_eV": 0.0, "states_at_fermi_level_with_spin_orbit_per_eV_per_atom": 1.06, "dimensions_of_bonding": 3, "is_polar": false, "nearest_neighbours_Å": {"Ru–Sb": 2.77, "Pu–Ru": 3.01}, "neighbours": {"Pu": "5 Ru (4 at 3.01 and 1 at 3.03 Å) and 6 Sb (2 at 3.18 and 4 at 3.32 Å)", "Ru1": "6 Sb at 2.77 Å and 3 Pu at 3.03 Å", "Ru2": "3 Sb at 2.80 Å and 6 Pu at 3.01 Å", "Sb": "4 Ru (2 at 2.77 and 2 at 2.80 Å) and 6 Pu (2 at 3.18 and 4 at 3.32 Å)"}, "shortest_distances_of_other_pairs_Å": {"Sb–Sb": 3.34, "Pu–Pu": 3.92, "Ru–Ru": 3.96}, "lowest_mixture_of_other_formulas": [{"formula": "PuSb", "space_group": "Fm-3m", "share_of_atoms": 0.667, "formation_energy_eV_per_atom": -1.025, "structure_is_from": "the Materials Project"}, {"formula": "Ru", "share_of_atoms": 0.333}], "energy_above_that_mixture_meV_per_atom": 86}, "notes_on_the_results": {"notes": ["The formation energy is relative to distorted δ-Pu (not its usual form, antiferromagnetic in r²SCAN, unlike the real metal), hcp Ru and rhombohedral Sb.", "The relaxed crystal is itself among the listed phases, one built by analogy with a form of URuSb.", "A distortion to a lower symmetry strains the crystal by up to 0.5% and shifts atoms by up to 0.02 Å, which is averaged out in the structure that is given.", "Spin–orbit coupling's change in the states at the Fermi level is so large that it may come from a sharp peak in the density of states, and is then unreliable."]}, "run_times": {"relaxation_and_ground_state": ["The learned potential PET-OMat, first guess at the structure, which DFT may not use (9 atoms): 13 s on 4 vCPUs (AMD EPYC).", "r²SCAN single point, 10 runs (spin-polarised): from 91 s (9 atoms, 54 k-points) to 7.2 min (9 atoms, 324 k-points, light settings) on 4 vCPUs (Intel Xeon), summing to 38 min.", "r²SCAN single point, 12 runs (spin-polarised): from 64 s (18 atoms, 180 k-points, light settings) to 14 min (18 atoms, 384 k-points) on 16 vCPUs (Intel Xeon), summing to 65 min.", "r²SCAN single point (18 atoms, 162 k-points, spin-polarised, light settings): 13 min on 32 vCPUs (Intel Xeon).", "r²SCAN relaxation, 3 runs (spin-polarised): from 2.3 min (9 atoms, 250 k-points, 7 steps) to 17 min (18 atoms, 5×5×5 k-mesh, 6 steps) on 16 vCPUs (Intel Xeon), summing to 29 min.", "r²SCAN single point with band energies (9 atoms, 480 k-points, bands at 211 k-points, spin-polarised): 4.7 min on 16 vCPUs (Intel Xeon).", "r²SCAN single point with density of states (9 atoms, 96 k-points, 768-point k-mesh for the density of states, spin-polarised): 81 s on 16 vCPUs (Intel Xeon).", "r²SCAN+SOC single point with density of states (9 atoms, 96 k-points, 768-point k-mesh for the density of states): 13 min on 16 vCPUs (Intel Xeon).", "Together these used 40 vCPU-hours."]}}